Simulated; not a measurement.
{"title": "The binding of F–O pairs in Mo", "host": {"structure": "body-centred cubic", "space_group": "Im-3m (229)", "sites_in_the_supercell": 108, "its_shortest_side_Å": 13.4}, "method": "Plane-wave PAW DFT in VASP 6.6.1, at 0 K and with no zero-point energy, in one periodic supercell of the ideal crystal. The learned potential PET-MAD proposed starts, and r²SCAN relaxed them. PBEsol and RPBE are single points on those structures, scaled to each one's own volume, and might themselves prefer others. All three share r²SCAN's corrections for a denser k-mesh and for elastic images. Relaxations were at a fixed lattice, at 420 eV on a 2×2×2 Γ-centred mesh. The pairs' began shaken, and any symmetry that they nearly ended with was then made exact. The guests' values are from final single points at 500 eV, on a 3×3×3 Γ-centred mesh, with Gaussian smearing of 0.2 eV extrapolated to none. The denser mesh is 5×5×5 Γ-centred, with r²SCAN's density held, so VASP warns of its stress and forces, which aren't used. The potential relaxed 57 placings of the pair, and r²SCAN 4 of those: the nearest few, and the potential's lowest. So a lower form, or a bound one further apart, can have been missed. Sites are compared without the correction for images, with a replaced atom going to the bulk. No run with a guest had spin.", "definitions": "A binding energy is the total energy of the two lone guests' cells, less that of the pair's cell and the perfect one, so it's positive where they attract. It's corrected for each cell's elastic energy with its periodic images, by point dipoles in an anisotropic continuum, from r²SCAN's stresses and stiffness in all three methods. Each guest is on the site that r²SCAN found lowest for it alone, of those listed as tried, and may shift in a pair. Only the lowest place of each sort is given, and another, such as a second kind of void, can lie within 0.03 eV. The host lacks only the atoms that the guests replace. No further vacancy, antisite or third guest takes part, and nothing precipitates, though any of those may lie far lower. Spins are collinear, with no spin–orbit coupling. A relaxation volume is that by which the free crystal would swell, and a moment is that in the atom's own sphere. A guest's neighbours are the host's atoms up to 0.35 Å beyond its nearest. A lone guest's offset of under 0.1 Å from its site may only be left from a shaken start.", "lab_check": "Pairs of a substitutional and an interstitial guest missed our mark against measurements. For O with Ti, V and Ta in Nb, r²SCAN binds too weakly by 0.19, 0.14 and 0.24 eV (27, 25 and 80%), so its mean error is 37% of their mean binding, where the mark was 30%. The signs and the order are right. Those measurements (Lauf and Altstetter, Acta Metall. 27, 1979) rest on a model of trapping in alloys of a few per cent. No other host, and no interstitial but O, was checked.", "known_errors": "The cell's size is probably the largest error. Going from 108 to 256 atoms moved r²SCAN's binding energy of the closest pair by 0.004 eV (2%) for Al–Al in Cu and 0.005 (10%) for Cu–Cu in Al, but by 0.08 (48%) for Ti–O in Al, whose greatest fell by 0.06 (60%). So one of under about 0.1 eV may be the cell's, even where the methods agree. Relaxing at the coarser settings can leave 0.02 eV, which is 20% of a weak binding of 0.1 eV. In five cases, denser meshes moved r²SCAN's by up to 0.024 eV (at most 14% of a case's largest), and the other two methods', with the shared correction, by up to 0.04 (at most 42%). In two, a higher cutoff with harder datasets moved them by up to 0.008 eV (5%). Those tests moved a lone guest's relaxation volume by up to 1.3 Å³ (20%). A harder search with the same potential, from another seed, found no lower pair in 6 of 6 cases. All these tests were in Al or Cu, but for one of the self-consistent mesh in Mo. Halving the smearing moves a binding energy by 0.005 eV on average (5% of a weak one), and by up to 0.025. No second code has repeated these values.", "host's_volume_per_atom_Å³": {"r²SCAN": 15.7, "PBEsol": 15.36, "RPBE": 16.04}, "lone_guests_in_r²SCAN": {"F": {"site": "off-centre in a vacancy of Mo", "other_sites_tried_eV_above_it": {"between the sites": 0.39}, "neighbours_Å": "1 Mo at 2.18, 4 Mo at 2.34", "off_its_site_Å": 1.05, "Bader_charge": -0.79, "relaxation_volume_Å³": -1.5, "principal_elastic_dipoles_eV": [-3.2, -2.1, -2.1]}, "O": {"site": "between the sites", "other_sites_tried_eV_above_it": {"off-centre in a vacancy of Mo": 0.35}, "neighbours_Å": "2 Mo at 1.94, 2 Mo at 2.22, 2 Mo at 2.28", "Bader_charge": -1.28, "relaxation_volume_Å³": 8.8, "principal_elastic_dipoles_eV": [8.1, 8.1, 28.9]}}, "pairs": [{"distance_Å": 2.23, "binding_energy_eV": {"r²SCAN": 2.141, "PBEsol": 2.142, "RPBE": 1.994}, "of_which_the_corrections_eV": {"for_images": -0.028, "to_the_densest_mesh": 0.004}, "r²SCAN": {"shared_neighbours": 0, "change_in_relaxation_volume_Å³": -3.6, "host's_largest_move_Å": 0.23, "F": {"neighbours_Å": "2 Mo at 2.10, 1 Mo at 2.13", "off_its_site_Å": 1.25, "Bader_charge": -0.77}, "O": {"neighbours_Å": "1 Mo at 1.99, 2 Mo at 2.14, 2 Mo at 2.30", "Bader_charge": -1.17}}}, {"distance_Å": 2.43, "binding_energy_eV": {"r²SCAN": 2.653, "PBEsol": 2.657, "RPBE": 2.461}, "of_which_the_corrections_eV": {"for_images": -0.035, "to_the_densest_mesh": 0.014}, "r²SCAN": {"shared_neighbours": 0, "change_in_relaxation_volume_Å³": -5.9, "host's_largest_move_Å": 0.18, "F": {"neighbours_Å": "1 Mo at 2.14, 4 Mo at 2.34", "off_its_site_Å": 1.12, "Bader_charge": -0.78}, "O": {"neighbours_Å": "1 Mo at 2.03, 4 Mo at 2.20", "Bader_charge": -1.18}}}, {"distance_Å": 2.58, "binding_energy_eV": {"r²SCAN": 1.341, "PBEsol": 1.289, "RPBE": 1.294}, "of_which_the_corrections_eV": {"for_images": -0.01, "to_the_densest_mesh": 0.045}, "r²SCAN": {"shared_neighbours": 0, "change_in_relaxation_volume_Å³": -0.2, "host's_largest_move_Å": 0.4, "F": {"neighbours_Å": "2 Mo at 2.23, 2 Mo at 2.33", "off_its_site_Å": 1.04, "Bader_charge": -0.78}, "O": {"neighbours_Å": "2 Mo at 1.94, 1 Mo at 2.18, 2 Mo at 2.23", "Bader_charge": -1.22}}}, {"distance_Å": 2.87, "binding_energy_eV": {"r²SCAN": 1.301, "PBEsol": 1.264, "RPBE": 1.281}, "of_which_the_corrections_eV": {"for_images": -0.006, "to_the_densest_mesh": 0.026}, "r²SCAN": {"shared_neighbours": 0, "change_in_relaxation_volume_Å³": -0.4, "host's_largest_move_Å": 0.35, "F": {"neighbours_Å": "1 Mo at 2.24, 2 Mo at 2.29, 2 Mo at 2.45", "off_its_site_Å": 0.97, "Bader_charge": -0.79}, "O": {"neighbours_Å": "2 Mo at 1.93, 1 Mo at 2.17, 1 Mo at 2.23", "Bader_charge": -1.22}}}], "greatest_binding_energy_of_these_eV": {"r²SCAN": 2.653, "PBEsol": 2.657, "RPBE": 2.461}, "the_methods'_agreement": {"the_closest_form": "attracts in r²SCAN, PBEsol and RPBE", "each_method's_lowest_form": "attracts in r²SCAN, PBEsol and RPBE", "methods_that_prefer_another_form_than_r²SCAN's_by_over_0.02_eV": "none"}, "pairing_constant": {"about": "The number of pairs over the product of the lone guests' numbers, all three counted per host atom, in a dilute solution at equilibrium. It's summed over the listed forms that bind, each by its number of orientations, and has no vibrational or magnetic entropy, so it's good only to an order of magnitude at best. It's less sure where a lone guest rattles on its site, as F does in Cu, whose 24 orientations could as well count as one. The guests may not move fast enough to reach it.", "log10_at_100_°C": {"r²SCAN": 35.4, "PBEsol": 35.4, "RPBE": 32.8}, "log10_at_400_°C": {"r²SCAN": 19.4, "PBEsol": 19.4, "RPBE": 17.9}}, "atoms_near_r²SCAN's_lowest_pair_Å": "F 0.00 0.00 0.00; O 2.43 0.00 0.00; Mo 4.46 0.00 0.00; Mo -2.14 0.00 0.00; Mo 2.65 1.55 1.55; Mo 2.65 -1.55 -1.55; Mo 2.65 -1.55 1.55; Mo 2.65 1.55 -1.55; Mo -0.43 -1.62 1.62; Mo -0.43 1.62 1.62; Mo -0.43 1.62 -1.62; Mo -0.43 -1.62 -1.62; Mo 1.11 3.20 0.00; Mo 1.11 -3.20 0.00; Mo 1.11 0.00 3.20; Mo 1.11 0.00 -3.20", "doubts": ["Some of these results are doubtful; see the notes after them."], "notes_on_the_results": {"doubts": ["Alone, F is in effect an interstitial bound to a vacancy, so part of a binding may be to the vacancy.", "r²SCAN's binding energy is still +1.30 eV in the farthest form, so further shells, and the guests' periodic images, may matter too."]}, "run_times": ["a reference's energy against its size, by r²SCAN in VASP (1 atoms): 62 s on 32 vCPUs (AMD EPYC).", "a reference's energy against its size, by PBEsol in VASP (1 atoms): 46 s on 32 vCPUs (AMD EPYC).", "a reference's energy against its size, by RPBE in VASP (1 atoms): 48 s on 32 vCPUs (AMD EPYC).", "a relaxation by r²SCAN at the quick settings, in VASP, 13 runs (108 to 109 atoms): 2,053 to 18,808 s each on 32 vCPUs (AMD EPYC, Intel Xeon).", "the strained host, for its stiffness, by r²SCAN in VASP, 6 runs (1 atoms): 311 to 1,766 s each on 32 vCPUs (AMD EPYC).", "tests of the perfect cell for a distortion and a moment, by r²SCAN in VASP (108 atoms): 12,443 s on 32 vCPUs (AMD EPYC).", "a single point by r²SCAN at the final settings, and on a denser mesh with its density held, in VASP, 10 runs (108 to 109 atoms): 3,736 to 13,276 s each on 32 vCPUs (AMD EPYC, Intel Xeon).", "a search with the learned potential PET-MAD, 9 runs: 28 to 195 s each on 8 vCPUs (AMD EPYC, Intel Xeon).", "a single point by PBEsol at the final settings, in VASP, 7 runs (108 to 109 atoms): 833 to 2,610 s each on 32 vCPUs (AMD EPYC).", "a single point by RPBE at the final settings, in VASP, 7 runs (108 to 109 atoms): 1,161 to 3,098 s each on 32 vCPUs (AMD EPYC, Intel Xeon)."]}